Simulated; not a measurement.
{"formula": "MnCo5", "space_group": "Cmmm", "property": "plasma frequency and Fermi velocity", "method": {"name": "r²SCAN", "program": "The DFT code and BoltzTraP2 26.3.1", "known_error": "In our tests on 28 metals, its plasma frequencies missed the measured ones by 13% in the median and were mostly too high, most of all in the magnets Fe and FeSn, at 1.7 and 2.6 times the measured."}, "notes": ["BoltzTraP2 interpolated the bands from 475 irreducible k-points. The sums over the Fermi surface are at 300 K, without spin–orbit coupling. The plasma frequency is Drude's, unscreened. All electrons are taken to have one mean free path λ, which isn't calculated. Correlations that make electrons heavier are left out.", "These are the figures of the magnetic order that is given, and can change much with that order.", "The remaining notes are on the crystal's structure and ground state.", "r²SCAN puts the magnetic metals Cr, Fe and Co too low in energy beside many of their compounds, so one that has been made can seem unstable, most of all where that element is among its competing phases.", "r²SCAN can give a metal moments that are too large, or that the real one lacks, and can choose the wrong order."], "values": {"plasma_frequency_eV": 6.03, "rms_fermi_velocity_1e5_m_per_s": 4.84, "resistivity_times_mean_free_path_1e-16_ohm_m2": 8.29, "lowest_plasma_frequency_eV": 5.52, "highest_plasma_frequency_eV": 6.34, "resistivity_times_mean_free_path_along_best_axis_1e-16_ohm_m2": 7.05, "resistivity_times_mean_free_path_along_worst_axis_1e-16_ohm_m2": 12.5, "spin_polarisation_of_current_percent": 54}, "structure": {"cell": {"a": 3.591, "b": 10.524, "c": 3.594}, "sites": [["Mn", "2a", 0, 0, 0], ["Co", "2c", 0.5, 0, 0.5], ["Co", "4i", 0, 0.3265, 0], ["Co", "4j", 0, 0.1716, 0.5]], "relaxed_in": "r²SCAN", "starting_structure": "a calculated one from the Alexandria database"}, "ground_state": {"method": "r²SCAN", "program": "dft", "energy_above_hull_meV_per_atom": 76, "magnetic_order": "ferromagnetic"}, "notes_on_the_results": {"notes": ["The plasma frequency is 6.34 eV along a, 6.19 along c and 5.52 along b, with a root mean square of 6.03.", "The resistivity times λ is 7.05 × 10⁻¹⁶ Ω m² along c, 7.13 along a and 12.5 along b, with a harmonic mean of 8.29.", "The mean plasma frequency is 5.29 eV for the majority spin and 2.89 eV for the minority spin, which add in squares. In these sums the two spins have 0.15 and 0.52 states per eV and atom, with root-mean-square velocities of 8.96 and 2.63 × 10⁵ m/s. With one relaxation time, the current's spin polarisation is 54%, in favour of the majority spin."]}, "run_times": {"this_property": ["r²SCAN single point with band energies, 3 runs (6 atoms, 1,344 k-points, spin-polarised): from 10 s (bands at 170 k-points) to 20 s (bands at 320 k-points) on 16 vCPUs (AMD EPYC), summing to 49 s.", "BoltzTraP2, band interpolation and Boltzmann transport, 2 runs (6 atoms): 22 s (13 bands, 170 irreducible k-points) and 23 s (12 bands, 475 irreducible k-points) on 4 vCPUs (AMD EPYC).", "Together these used 16 vCPU-minutes."]}}